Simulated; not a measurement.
{"formula": "Tl2OsCl4F2", "space_group": "C2/m", "property": "effective masses", "method": {"name": "r²SCAN+rVV10 without spin–orbit coupling or phonons, as the bare bands' conductivity masses, averaged over each edge's carriers at 300 K", "program": "The DFT code and BoltzTraP2 26.3.1"}, "notes": ["A carrier's mass is the harmonic mean over directions.", "The distance to the next band is the least at one k-point, among the states within 0.1 eV of the edge.", "Spin–orbit coupling on its heavy atoms can change the masses markedly.", "The moments are held in their order, which a real crystal may have lost at 300 K. Another order, even of nearly the same energy, can halve or double a heavy mass.", "The remaining notes are on the crystal's structure and ground state.", "Without a U, the gap in r²SCAN+rVV10 of a compound with moments on an open d shell can be several times too narrow.", "With spin–orbit coupling a gap in r²SCAN+rVV10 is usually too narrow, so it needn't be nearer the real one than the gap without.", "The magnetic orders were compared without spin–orbit coupling, which is strong on Os, and can change which is lowest.", "r²SCAN+rVV10 can choose the wrong magnetic order, or give one to a crystal that really has none."], "caution": "Some of these results are doubtful; see the notes after them.", "structure": {"cell": {"a": 10.909, "b": 6.875, "c": 5.483, "beta": 99.59}, "sites": [["Tl", "4i", 0.3354, 0, 0.6939], ["Os", "2a", 0, 0, 0], ["Cl", "8j", 0.0988, 0.2436, 0.8041], ["F", "4i", 0.1377, 0, 0.2656]], "relaxed_in": "r²SCAN+rVV10", "starting_structure": "a calculated one from the Alexandria database"}, "values": {"electron_mass_mₑ": 14, "electron_masses_by_direction_mₑ": {"at 23° from [101]": 9.6, "along b": 10, "at 14° from [10−1]": 49}, "electron_density_of_states_mass_mₑ": 10, "effective_density_of_conduction_states_at_300_K_per_cm3": 8.4e+20, "distance_to_the_next_conduction_band_of_its_spin_eV": 0.0, "hole_mass_mₑ": 5.8, "hole_masses_by_direction_mₑ": {"along b": 3.6, "at 15° from a": 5.0, "at 15° from the normal to the ab plane": 26}, "hole_density_of_states_mass_mₑ": 8.6, "effective_density_of_valence_states_at_300_K_per_cm3": 6.4e+20, "distance_to_the_next_valence_band_of_its_spin_eV": 0.45}, "ground_state": {"method": "r²SCAN+rVV10", "program": "dft", "energy_above_hull_meV_per_atom": 9, "magnetic_order": "antiferromagnetic"}, "notes_on_the_results": {"notes": ["The gap of these bands, 0.94 eV, is well under HSE06's, 2.07, so their edges may be other states than the real ones, or have other shapes.", "The magnetic cell is twice as large as the crystal's primitive cell. That folds the bands, so the next band can be the same one, brought from another wavevector."], "on_the_method": {"known_error": "We have no test on magnets or on bands as narrow as its electrons' and holes', whose masses depend strongly on the functional, and whose real carriers often hop as small polarons."}}, "run_times": {"this_property": ["r²SCAN+rVV10 single point with band energies, 6 runs (18 atoms, 108 k-points, spin-polarised): from 24 s (bands at 1 k-point) to 93 s (bands at 320 k-points) on 16 vCPUs (Intel Xeon), summing to 6.0 min.", "BoltzTraP2, band interpolation and Boltzmann transport (18 atoms, 8 bands, 330 irreducible k-points): 4 s on 4 vCPUs (Intel Xeon).", "Together these used 97 vCPU-minutes."]}}